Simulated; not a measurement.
{"formula": "Tl5Po2Cl", "space_group": "I4/mcm", "property": "relaxed structure and formation energy", "method": {"name": "r²SCAN+rVV10", "program": "our DFT code", "known_error": "On compounds with a large volume per atom in our tests, it missed measured formation enthalpies by 0.06 eV per atom and volumes by 1.7% on average."}, "notes": ["A learned potential took the relaxation's first steps, and DFT finished it. No distortion of lower symmetry was looked for, except any that an order of spins or orbitals brings, so the crystal may be unstable against one.", "The hull is built from a list of measured and predicted phases of these elements, in the same method. Most of those were relaxed by a learned potential and then loosely by DFT, which in a few left the potential's cell as it was.", "Without spin–orbit coupling, which lowers free atoms of Tl, Pb, Bi and Po, the cohesive energy is too high.", "The density takes Po's mass number as 209.", "A label such as Tl1 counts that element's sites, in the structure's order.", "Our list of phases has no other structure of this formula, so none was compared.", "Nearly all the compounds of Po from which the hull is built are copies of like elements' compounds, so a missing competing phase is likelier than usual.", "Polonium has no stable isotope, so this crystal is radioactive.", "Without spin–orbit coupling, the gap in r²SCAN+rVV10 of a compound of Pb, Bi or Po can be far wider than the real one, as it is in PbTe and Bi₂Te₃."], "caution": "Some of these results are doubtful; see the notes after them.", "structure": {"cell": {"a": 9.139, "c": 12.647}, "sites": [["Tl", "4c", 0, 0, 0], ["Tl", "16l", 0.1488, 0.6488, 0.1595], ["Po", "8h", 0.3457, 0.8457, 0], ["Cl", "4a", 0, 0, 0.25]], "relaxed_in": "r²SCAN+rVV10", "before_relaxation": {"source": "a guess, made by putting other elements into another crystal's structure, with its cell estimated from like compounds, by learned potentials and a fit to DFT's volumes", "space_group": "I4/mcm", "cell": {"a": 9.326, "c": 12.98}, "sites": [["Tl", "4c", 0, 0, 0], ["Tl", "16l", 0.1492, 0.6492, 0.1578], ["Po", "8h", 0.3446, 0.8446, 0], ["Cl", "4a", 0, 0, 0.25]]}}, "values": {"formation_energy_eV_per_atom": -0.482, "energy_above_hull_meV_per_atom": 0, "cohesive_energy_eV_per_atom": 2.73, "band_gap_eV": 0.08, "gap_is_direct": false, "least_direct_gap_eV": 0.1, "density_g_per_cm3": 9.28, "volume_Å3_per_atom": 33.01, "magnetic_order": "none", "formation_energy_with_spin_orbit_eV_per_atom": -0.41, "band_gap_with_spin_orbit_eV": 0.0, "states_at_fermi_level_with_spin_orbit_per_eV_per_atom": 0.014, "dimensions_of_bonding": 3, "is_polar": false, "nearest_neighbours_Å": {"Tl–Cl": 3.16, "Tl–Po": 3.25}, "neighbours": {"Tl1": "2 Cl at 3.16 Å and 4 Po at 3.46 Å", "Tl2": "3 Po (1 at 3.25 and 2 at 3.43 Å), 3 Tl (1 at 3.48 and 2 at 3.55 Å) and 2 Cl at 3.67 Å", "Po": "8 Tl (2 at 3.25, 4 at 3.43 and 2 at 3.46 Å)", "Cl": "10 Tl (2 at 3.16 and 8 at 3.67 Å, the nearest two 180° apart)"}, "shortest_distances_of_other_pairs_Å": {"Po–Po": 3.99}, "lowest_mixture_of_other_formulas": [{"formula": "Tl2Po", "space_group": "P31m", "share_of_atoms": 0.75, "formation_energy_eV_per_atom": -0.234, "structure_is_by_analogy": true}, {"formula": "TlCl", "space_group": "Pm-3m", "share_of_atoms": 0.25, "formation_energy_eV_per_atom": -1.214, "structure_is_from": "the Materials Project"}], "energy_above_that_mixture_meV_per_atom": -4}, "notes_on_the_results": {"notes": ["The values with spin–orbit coupling rest on a further run, with no atom moved. All the others leave it out. In our tests on six compounds, our DFT code and VASP differed by 0.01 eV per atom on average in the coupling's effect on the formation energy. The states at the Fermi level that it has with the coupling are averaged over about 0.1 eV, and the mesh of k-points doesn't resolve so few.", "With a gap as narrow as this crystal's, r²SCAN+rVV10 can put the wrong valley lowest, as it does in Ge.", "The formation energy is relative to hcp Tl, simple cubic Po and Cl₂ molecules.", "The relaxed crystal is itself among the listed phases, one built by analogy with a form of Tl₅Te₂Br.", "No moments survive from a start with parallel spins.", "The band gap is indirect, from Γ to the zone-boundary point k = (0, 0, 1). The least direct gap lies at Γ. Here k is in the reciprocal axes of the conventional cell.", "With spin–orbit coupling any gap is at most 0.04 eV."]}, "run_times": {"relaxation_and_ground_state": ["The learned potential PET-MAD, first guess at the structure, which DFT may not use (16 atoms): 15 s on 4 vCPUs (AMD EPYC).", "Our DFT code, r²SCAN+rVV10 single point, 3 runs (16 atoms): from 28 s (75 k-points, light settings) to 1.9 min (16 k-points, spin-polarised) on 4 vCPUs (Intel Xeon), summing to 3.1 min.", "Our DFT code, r²SCAN+rVV10 single point (16 atoms, 75 k-points, spin-polarised, light settings): 17 s on 16 vCPUs (AMD EPYC).", "Our DFT code, r²SCAN+rVV10 relaxation, 3 runs (16 atoms): from 44 s (75 k-points, 3 steps) to 2.5 min (45 k-points, 10 steps) on 16 vCPUs (Intel Xeon), summing to 4.0 min.", "Our DFT code, r²SCAN+rVV10 single point with band energies, 2 runs (16 atoms, 5×5×5 k-mesh): 18 s (bands at 6 k-points) and 36 s (bands at 56 k-points) on 16 vCPUs (Intel Xeon).", "Our DFT code, r²SCAN+rVV10+SOC single point with band energies, 2 runs (16 atoms, 75 k-points): 3.5 min (bands at 7 k-points) and 19 min (with a search for the band edges over many further k-points) on 16 vCPUs (Intel Xeon).", "Our DFT code, r²SCAN+rVV10+SOC single point with density of states (16 atoms, 75 k-points, 600-point k-mesh for the density of states): 7.7 min on 16 vCPUs (Intel Xeon).", "Together these used 9.6 vCPU-hours."]}}